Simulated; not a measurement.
{"formula": "ScHSe", "space_group": "P-6m2", "property": "band gap", "method": {"name": "HSE06, without phonons or spin–orbit coupling, but for the values that name the coupling", "program": "dft", "known_error": "In our tests on 150 semiconductors to which it gave 1 to 4 eV, HSE06 missed the measured gap by 0.3 eV on average, and was up to about 1 eV too narrow in ionic ones."}, "structure": {"cell": {"a": 3.606, "c": 3.702}, "sites": [["Sc", "1a", 0, 0, 0], ["H", "1c", "1/3", "2/3", 0], ["Se", "1f", "2/3", "1/3", 0.5]], "relaxed_in": "r²SCAN", "starting_structure": "a calculated one, made by putting other elements into a structure from the Materials Project or the Crystallography Open Database and relaxing it with the learned potential PET-OMat"}, "values": {"band_gap_eV": 1.48, "gap_type": "direct", "valence_top_at": "A", "conduction_bottom_at": "A", "least_direct_gap_eV": 1.48, "band_gap_with_spin_orbit_eV": 1.46}, "ground_state": {"method": "r²SCAN", "program": "dft", "energy_above_hull_meV_per_atom": 0, "band_gap_eV": 1.07, "magnetic_order": "none"}, "notes_on_the_results": {"notes": ["The gap with spin–orbit coupling is HSE06's, less the 0.02 eV that the coupling takes from the gap in r²SCAN on this structure."]}, "run_times": {"this_property": ["HSE06 single point with band energies (3 atoms, 8×8×8 k-mesh, bands at 1 k-point): 5 s on 16 vCPUs (AMD EPYC).", "r²SCAN+SOC single point with band energies (3 atoms, 294 k-points, with a search for the band edges over many further k-points): 5 s on 4 vCPUs (AMD EPYC).", "Together these used 1.7 vCPU-minutes.", "Of these, the runs added for a study of the band edges with spin–orbit coupling (methods run: r²SCAN+SOC) used 20 vCPU-seconds.", "A calculation may also rest on runs that weren't added for it."]}}